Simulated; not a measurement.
{"material": "amorphous SiO₂/largely crystalline HfO₂ with an oxide layer of 50% Mg and 50% Tm, at 3.6×10¹⁴ cations/cm²", "family": "thinner and thicker dipole layers between amorphous silica and largely crystalline hafnia", "design": {"dopant": "Mg", "codopant": "Tm", "share": 50, "cations": 4}, "added_cations_1e14_per_cm2": {"Mg": 1.81, "Tm": 1.81}, "method": "Learned potentials made this structure. NEP89 quenched the two films, and PET-MAD relaxed them, and then, with every mass set to 25 u, melted the middle of the stack at 5000 K, held it at 3200 K for 4.5 ps, cooled it to 1400 K in 9 ps and then to 100 K, and relaxed it. r²SCAN in our DFT code at 500 eV (PAW, Γ point, dipole correction) then relaxed it for up to 12 steps, towards 0.12 eV/Å. Atoms tagged 0 stayed where the potentials put them, and those tagged 2 moved as one body. The undoped stacks' and crystalline oxides' values were calculated beforehand in our DFT code, with the same PAW files. A threshold shift is the vacuum step of a blank, which is the same stack with a layer of HfO₂, less this stack's. The learned potential is poor for open 4f shells, so it melted Lu in place of Tm, and only the DFT relaxation tells the two apart. There Tm is trivalent, with its 4f electrons held in the core, so their levels are left out of the gap. The blank's layer has as many cations as this one. What HSE06 adds to the blank is taken from a blank with eight. No cell was tested for whether bonds still join the silica to the hafnia.", "check_against_measurements": "At this dose the method failed its check. With La, Al and Y, mean shifts from the blank were 0.165 V off, where predicting no shift gives 0.166, though the three came out in the measured order. From the stack with no layer, which wasn't the check's zero, they were 0.05 V off. The measured values were interpolated or scaled from other doses, and the other elements and quantities are unchecked at this one. Measured with Mg alone, in other stacks: −0.2 V (Ritzenthaler et al., ICICDT 2015) and −0.5 V (Sato et al., VLSI Symposium 2008), both at unknown doses. No measured shift was compared for Tm.", "limits": "There is no silicon channel, gate metal or fixed charge, and the layer was put at the interface by hand. The potentials have no explicit long-range electrostatics. PET-MAD's energies favour large dipoles more than r²SCAN's do, so it probably exaggerates differences between layers. The slab's free faces can set its gap. The melt's height is fixed by an assumed volume for each oxide, which the added thickness mostly repeats.", "note": "This is one small glass. Its step scatters from glass to glass by 0.6 to 1.2 V, depending on the layer, so only the mean of many is a prediction. A state's shares are as our DFT code divides it among the atoms, and another division would give other shares.", "caution": "Some of these results are doubtful; see the notes after them.", "zero_of_the_shifts": "The blank only adds HfO₂ to HfO₂, which should shift nothing, yet its vacuum step lies 0.21 ± 0.05 V from that of the stack with no layer, for an unknown cause. So the zero of these shifts is unsure by about that much, and those from the blank were mostly more negative than the measured ones.", "threshold_shift_of_all_cells_V": {"mean": -0.26, "standard_error": 0.084, "cells": 127, "mean_from_the_stack_with_no_layer": -0.047}, "r2SCAN": {"vacuum_step_hafnia_less_silica_eV": -1.432, "slab_gap_eV": 4.168, "highest_filled_state_shares": {"O": 0.94, "Si": 0.02, "Hf": 0.02, "Mg": 0.01, "Tm": 0.0}, "lowest_empty_state_shares": {"O": 0.4, "Si": 0.0, "Hf": 0.6, "Mg": 0.0, "Tm": 0.0}, "threshold_shift_V": 0.01, "largest_force_left_eV_per_angstrom": 0.113, "dopants": {"Mg": {"effective_coordination_number": 4.13, "oxygen_bond_angstrom": 2.025, "share_of_its_oxygens_on_Si": 0.44, "share_of_its_oxygens_on_Hf": 0.78}, "Tm": {"effective_coordination_number": 5.87, "oxygen_bond_angstrom": 2.238, "share_of_its_oxygens_on_Si": 0.45, "share_of_its_oxygens_on_Hf": 0.64}}, "Si_O_Si_bridges": 43, "oxygens_on_one_Si": 10, "O_O_bonds": 0}, "HSE06_on_that_structure": {"vacuum_step_hafnia_less_silica_eV": -1.54, "slab_gap_eV": 5.25}, "structure_from_the_learned_potentials": {"cell_angstrom": [10.5, 10.5, 27.0], "elements": "O Si Si Si O O O Si O O O O O O O Si O O Si Si O O Si O O Si O O Si O Si O Si O Si O O O Si O O O O O Si Si O O O Si O O O O Si O O Si O O O O O Si O Si O Si Si Si O O O O Hf O O O Hf Hf O Hf O Hf Hf O O Hf O O O O Hf O O O O Hf Hf O O O Hf O O Hf O O O O Hf O Hf Hf O O Hf Hf Hf O O O O O O O O O Hf O O Hf Hf Hf Hf O O O O Hf O O O O Mg O Tm O Tm O O O Mg", "tags": "000101011001010100111011011100010111100000010000100101010111101011000101121212111112222212121112122222221121222112121211212212111121221211222111111111111", "positions_angstrom": [[7.743, 0.365, 5.428], [9.655, 6.299, 8.046], [7.18, 1.645, 6.303], [10.234, 6.741, 10.818], [1.966, 5.513, 5.63], [2.679, 3.972, 9.58], [10.245, 7.582, 7.261], [2.702, 9.539, 10.147], [2.041, 0.456, 10.66], [6.762, 8.245, 5.233], [7.498, 1.3, 7.881], [9.994, 0.313, 10.375], [8.402, 5.485, 7.396], [6.053, 9.976, 12.391], [0.429, 5.288, 7.968], [10.039, 9.583, 11.387], [3.124, 0.401, 6.654], [3.268, 7.054, 7.392], [2.07, 8.694, 12.81], [2.288, 4.794, 10.948], [6.273, 5.183, 11.886], [9.973, 4.476, 5.676], [5.066, 6.085, 11.202], [5.187, 7.55, 11.917], [5.882, 6.712, 7.22], [4.162, 2.723, 14.96], [9.545, 6.69, 12.252], [7.212, 10.206, 10.01], [1.796, 0.036, 7.524], [5.55, 1.588, 6.103], [4.544, 6.226, 7.979], [2.243, 8.344, 11.202], [3.195, 3.532, 8.07], [9.235, 6.363, 9.592], [0.344, 3.096, 12.198], [0.243, 1.832, 13.21], [9.583, 3.951, 12.821], [1.057, 1.199, 8.418], [6.973, 10.341, 8.43], [4.412, 6.795, 5.094], [4.245, 4.676, 7.596], [9.366, 8.758, 5.242], [4.045, 2.17, 8.179], [4.77, 2.359, 13.565], [7.913, 9.271, 5.822], [8.308, 4.665, 5.998], [7.144, 5.593, 5.195], [2.264, 9.379, 8.569], [1.752, 3.894, 12.192], [2.872, 6.86, 5.814], [5.365, 10.351, 8.072], [4.934, 6.327, 9.568], [7.734, 9.245, 7.471], [4.286, 9.595, 10.476], [6.051, 6.814, 5.609], [0.316, 2.656, 10.607], [7.751, 3.126, 5.972], [7.289, 0.169, 11.593], [10.36, 8.335, 10.465], [0.613, 5.86, 16.14], [1.825, 7.703, 14.05], [1.903, 3.441, 7.058], [1.112, 5.894, 10.675], [0.908, 4.65, 6.535], [3.63, 5.44, 11.569], [4.768, 9.116, 11.976], [0.64, 10.018, 6.553], [0.274, 8.526, 6.062], [4.538, 0.976, 7.221], [0.758, 1.24, 9.997], [1.712, 7.989, 5.424], [8.598, 9.713, 12.161], [8.52, 9.234, 16.278], [2.161, 5.85, 20.085], [9.845, 2.398, 17.777], [10.134, 2.355, 19.878], [8.457, 0.64, 14.594], [2.162, 9.35, 20.088], [4.492, 2.243, 17.824], [4.669, 5.687, 17.801], [5.494, 2.778, 16.057], [9.805, 5.837, 17.749], [0.531, 9.334, 15.981], [3.627, 9.349, 21.485], [6.292, 0.606, 20.383], [7.407, 2.357, 20.086], [4.879, 5.855, 19.901], [6.292, 7.604, 20.384], [7.547, 3.833, 14.351], [4.922, 0.603, 21.858], [3.034, 6.197, 16.8], [7.738, 4.106, 21.902], [9.956, 9.332, 17.774], [5.981, 4.071, 18.242], [3.412, 3.952, 17.851], [7.404, 9.356, 20.088], [0.558, 9.496, 12.728], [3.627, 2.349, 21.485], [8.884, 2.354, 21.466], [10.176, 7.604, 21.833], [7.736, 0.607, 21.901], [10.133, 5.853, 19.878], [3.626, 5.849, 21.483], [4.879, 9.355, 19.902], [0.783, 7.659, 18.122], [9.256, 2.518, 14.414], [2.479, 7.599, 21.902], [8.656, 7.538, 17.977], [2.479, 4.099, 21.901], [4.923, 7.601, 21.858], [1.047, 0.599, 20.366], [5.694, 7.575, 18.18], [1.78, 7.641, 16.095], [1.047, 4.099, 20.363], [3.53, 0.553, 18.216], [2.479, 0.599, 21.906], [7.195, 4.154, 16.495], [8.884, 5.853, 21.466], [1.918, 4.309, 16.439], [0.211, 2.909, 15.925], [10.178, 4.101, 21.834], [8.223, 2.369, 16.373], [10.175, 0.604, 21.834], [4.923, 4.103, 21.86], [3.161, 8.979, 16.686], [4.88, 2.356, 19.902], [6.059, 0.711, 18.096], [6.048, 9.368, 16.237], [4.75, 9.467, 17.782], [8.43, 5.753, 16.178], [2.162, 2.348, 20.088], [7.253, 7.509, 16.392], [1.047, 7.6, 20.364], [8.883, 9.354, 21.466], [7.428, 0.437, 16.454], [7.406, 5.855, 20.087], [5.911, 5.834, 16.236], [0.752, 4.079, 18.221], [7.737, 7.604, 21.9], [6.292, 4.105, 20.384], [10.132, 9.354, 19.878], [3.252, 4.071, 14.995], [0.732, 0.634, 18.134], [8.756, 0.551, 17.962], [2.158, 0.276, 16.774], [3.251, 1.76, 15.984], [9.307, 9.182, 14.278], [7.404, 1.706, 11.926], [8.018, 5.721, 13.245], [3.536, 9.4, 13.047], [7.827, 7.573, 14.42], [8.692, 4.116, 18.041], [6.298, 3.101, 12.717]]}, "structure_after_r2SCAN": {"cell_angstrom": [10.5, 10.5, 27.0], "elements": "O Si Si Si O O O Si O O O O O O O Si O O Si Si O O Si O O Si O O Si O Si O Si O Si O O O Si O O O O O Si Si O O O Si O O O O Si O O Si O O O O O Si O Si O Si Si Si O O O O Hf O O O Hf Hf O Hf O Hf Hf O O Hf O O O O Hf O O O O Hf Hf O O O Hf O O Hf O O O O Hf O Hf Hf O O Hf Hf Hf O O O O O O O O O Hf O O Hf Hf Hf Hf O O O O Hf O O O O Mg O Tm O Tm O O O Mg", "tags": "000101011001010100111011011100010111100000010000100101010111101011000101121212111112222212121112122222221121222112121211212212111121221211222111111111111", "positions_angstrom": [[7.743, 0.365, 5.428], [9.655, 6.299, 8.046], [7.18, 1.645, 6.303], [10.16, 6.724, 10.816], [1.966, 5.513, 5.63], [2.664, 3.965, 9.572], [10.245, 7.582, 7.261], [2.707, 9.562, 10.124], [2.004, 0.454, 10.66], [6.762, 8.245, 5.233], [7.498, 1.3, 7.881], [9.964, 0.288, 10.287], [8.402, 5.485, 7.396], [6.018, 9.902, 12.402], [0.429, 5.288, 7.968], [10.046, 9.538, 11.26], [3.124, 0.401, 6.654], [3.268, 7.054, 7.392], [2.006, 8.56, 12.657], [2.197, 4.761, 10.93], [6.121, 5.032, 11.726], [9.973, 4.476, 5.676], [4.955, 6.045, 11.167], [5.134, 7.495, 11.887], [5.882, 6.712, 7.22], [3.826, 2.275, 14.447], [9.461, 6.768, 12.271], [7.137, 10.228, 10.006], [1.796, 0.036, 7.524], [5.55, 1.588, 6.103], [4.544, 6.226, 7.979], [2.246, 8.292, 11.059], [3.195, 3.532, 8.07], [9.176, 6.313, 9.589], [0.205, 3.044, 12.024], [0.013, 1.671, 12.856], [9.416, 3.862, 12.586], [1.057, 1.199, 8.418], [6.973, 10.341, 8.43], [4.412, 6.795, 5.094], [4.245, 4.676, 7.596], [9.366, 8.758, 5.242], [4.045, 2.17, 8.179], [4.459, 2.085, 13.016], [7.913, 9.271, 5.822], [8.308, 4.665, 5.998], [7.144, 5.593, 5.195], [2.264, 9.379, 8.569], [1.62, 3.817, 12.119], [2.872, 6.86, 5.814], [5.365, 10.351, 8.072], [4.867, 6.343, 9.558], [7.734, 9.245, 7.471], [4.279, 9.626, 10.494], [6.051, 6.814, 5.609], [0.235, 2.682, 10.422], [7.751, 3.126, 5.972], [7.27, 0.04, 11.596], [10.353, 8.28, 10.348], [0.209, 5.489, 15.632], [1.706, 7.394, 13.702], [1.903, 3.441, 7.058], [1.017, 5.858, 10.686], [0.908, 4.65, 6.535], [3.509, 5.446, 11.568], [4.714, 9.056, 11.972], [0.64, 10.018, 6.553], [0.274, 8.526, 6.062], [4.538, 0.976, 7.221], [0.73, 1.232, 9.968], [1.712, 7.989, 5.424], [8.56, 9.535, 11.948], [8.149, 8.803, 15.88], [1.742, 5.446, 19.6], [9.447, 2.008, 17.28], [9.715, 1.951, 19.393], [8.262, 0.173, 14.239], [1.743, 8.947, 19.603], [4.13, 1.828, 17.316], [4.271, 5.251, 17.334], [5.137, 2.425, 15.545], [9.405, 5.449, 17.258], [0.169, 8.892, 15.55], [3.208, 8.945, 21.0], [5.873, 0.202, 19.898], [6.988, 1.954, 19.601], [4.46, 5.452, 19.416], [5.873, 7.2, 19.899], [7.204, 3.513, 13.933], [4.503, 0.199, 21.373], [2.638, 5.753, 16.355], [7.319, 3.702, 21.417], [9.579, 8.945, 17.322], [5.578, 3.651, 17.763], [3.004, 3.499, 17.354], [6.985, 8.952, 19.603], [0.525, 9.396, 12.603], [3.208, 1.945, 21.0], [8.465, 1.951, 20.981], [9.757, 7.201, 21.348], [7.317, 0.203, 21.416], [9.714, 5.45, 19.393], [3.207, 5.446, 20.998], [4.46, 8.951, 19.417], [0.373, 7.234, 17.668], [8.812, 2.096, 13.883], [2.06, 7.195, 21.417], [8.228, 7.093, 17.542], [2.06, 3.696, 21.416], [4.504, 7.197, 21.374], [0.628, 0.196, 19.881], [5.284, 7.176, 17.703], [1.432, 7.22, 15.697], [0.628, 3.696, 19.878], [3.133, 0.175, 17.765], [2.06, 0.195, 21.421], [6.813, 3.766, 16.015], [8.465, 5.45, 20.981], [1.489, 3.907, 15.968], [-0.155, 2.502, 15.491], [9.759, 3.697, 21.349], [7.834, 1.973, 15.87], [9.756, 0.2, 21.349], [4.504, 3.699, 21.374], [2.775, 8.561, 16.297], [4.461, 1.952, 19.417], [5.68, 0.322, 17.612], [5.674, 8.977, 15.776], [4.369, 9.093, 17.317], [8.059, 5.385, 15.613], [1.743, 1.944, 19.602], [6.823, 7.136, 15.976], [0.628, 7.197, 19.878], [8.464, 8.95, 20.981], [7.085, 0.021, 15.979], [6.987, 5.451, 19.602], [5.525, 5.434, 15.79], [0.341, 3.708, 17.747], [7.318, 7.2, 21.415], [5.873, 3.701, 19.899], [9.713, 8.95, 19.393], [2.82, 3.547, 14.575], [0.343, 0.218, 17.647], [8.37, 0.167, 17.501], [1.795, -0.128, 16.3], [3.054, 1.168, 15.423], [9.07, 8.645, 13.915], [7.48, 1.576, 12.02], [7.896, 5.451, 13.083], [3.446, 9.275, 13.014], [7.379, 7.292, 14.03], [8.285, 3.74, 17.534], [6.016, 2.98, 12.39]]}, "notes_on_the_results": {"known_limit": "Where our DFT code holds a lanthanide's 4f shell in the core, it uses pslibrary's PAW files with an added f projector. That projector was set by agreement with VASP, so a repeat in VASP isn't wholly independent. "}, "run_times": ["melt and quench of 2 cells with the learned potential PET-MAD, 64 runs (153 atoms): 1,889 to 3,567 s each on 4 vCPUs (AMD EPYC, Intel Xeon).", "r²SCAN relaxation in our DFT code, 128 runs (153 atoms): 100 to 646 s each on 16 vCPUs (AMD EPYC, Intel Xeon).", "HSE06 single point in our DFT code, 4 runs (153 atoms): 414 to 759 s each on 16 vCPUs (AMD EPYC)."]}